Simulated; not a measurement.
{"formula": "C15H14N2O3", "space_group": "C2/c", "property": "electric field gradients and quadrupole couplings", "method": {"name": "r²SCAN+rVV10", "program": "dft", "known_error": "In our tests on 74 crystals, 83 quadrupole couplings of various elements lay typically 10% from the measured ones, and within 25% four times in five, though small ones can be far off."}, "notes": ["The gradients are for atoms at rest. Vzz is the tensor's principal value of largest size. A coupling is the size of eQVzz/h, for the isotope's tabulated quadrupole moment Q (Stone, IAEA, INDC(NDS)-0833, 2021). A site's number counts its element's sites in the structure's order.", "Our tests had no ²H, and no ¹⁴N in a molecule. Where water or a CH₃, NH₃ or NH₄ group turns, a measured coupling is an average, and can be far smaller.", "The remaining notes are on the crystal's structure and ground state.", "In a crystal of molecules, the gap in r²SCAN+rVV10 was typically 35 to 45% narrower than by G₀W₀ in our tests."], "caution": "Some of these results are doubtful; see the notes after them.", "values": {"sites": {"C1": {"Vzz_1e21_V_per_m2": -2.03, "asymmetry": 0.79}, "C2": {"Vzz_1e21_V_per_m2": 3.0, "asymmetry": 0.14}, "C3": {"Vzz_1e21_V_per_m2": -2.75, "asymmetry": 0.45}, "C4": {"Vzz_1e21_V_per_m2": 2.43, "asymmetry": 0.46}, "C5": {"Vzz_1e21_V_per_m2": -3.49, "asymmetry": 0.94}, "C6": {"Vzz_1e21_V_per_m2": -2.2, "asymmetry": 0.89}, "C7": {"Vzz_1e21_V_per_m2": 3.49, "asymmetry": 0.23}, "C8": {"Vzz_1e21_V_per_m2": 1.12, "asymmetry": 0.37}, "H1": {"Vzz_1e21_V_per_m2": 2.85, "asymmetry": 0.05, "isotope": "2H", "quadrupole_coupling_size_MHz": 0.197, "highest_NQR_line_MHz": 0.15}, "H2": {"Vzz_1e21_V_per_m2": 2.94, "asymmetry": 0.05, "isotope": "2H", "quadrupole_coupling_size_MHz": 0.203, "highest_NQR_line_MHz": 0.155}, "H3": {"Vzz_1e21_V_per_m2": 2.79, "asymmetry": 0.02, "isotope": "2H", "quadrupole_coupling_size_MHz": 0.193, "highest_NQR_line_MHz": 0.146}, "H4": {"Vzz_1e21_V_per_m2": 2.9, "asymmetry": 0.05, "isotope": "2H", "quadrupole_coupling_size_MHz": 0.2, "highest_NQR_line_MHz": 0.153}, "H5": {"Vzz_1e21_V_per_m2": 2.91, "asymmetry": 0.04, "isotope": "2H", "quadrupole_coupling_size_MHz": 0.201, "highest_NQR_line_MHz": 0.153}, "H6": {"Vzz_1e21_V_per_m2": 2.81, "asymmetry": 0.05, "isotope": "2H", "quadrupole_coupling_size_MHz": 0.194, "highest_NQR_line_MHz": 0.148}, "H7": {"Vzz_1e21_V_per_m2": 2.81, "asymmetry": 0.04, "isotope": "2H", "quadrupole_coupling_size_MHz": 0.194, "highest_NQR_line_MHz": 0.147}, "O1": {"Vzz_1e21_V_per_m2": -13.5, "asymmetry": 0.33, "isotope": "17O", "quadrupole_coupling_size_MHz": 8.35, "highest_NQR_line_MHz": 2.45}, "O2": {"Vzz_1e21_V_per_m2": -17.0, "asymmetry": 0.14, "isotope": "17O", "quadrupole_coupling_size_MHz": 10.5, "highest_NQR_line_MHz": 3.14}, "N": {"Vzz_1e21_V_per_m2": -7.24, "asymmetry": 0.04, "Vzz_axis": "at 89° to its shortest bond (to C)", "isotope": "14N", "quadrupole_coupling_size_MHz": 3.58, "highest_NQR_line_MHz": 2.72}}}, "structure": {"cell": {"a": 15.918, "b": 8.754, "c": 9.348, "beta": 102.86}, "sites": [["C", "4e", 0, 0.1263, 0.25], ["C", "8f", 0.0288, 0.3944, 0.7039], ["C", "8f", 0.0305, 0.1232, 0.7064], ["C", "8f", 0.0599, 0.2582, 0.6579], ["C", "8f", 0.1145, 0.0801, 0.1118], ["C", "8f", 0.1581, 0.229, 0.1543], ["C", "8f", 0.1721, 0.3165, 0.045], ["C", "8f", 0.1913, 0.2664, 0.3134], ["H", "8f", 0.0501, 0.5023, 0.6679], ["H", "8f", 0.105, 0.2572, 0.587], ["H", "8f", 0.1394, 0.2987, 0.3662], ["H", "8f", 0.1482, 0.2846, 0.9316], ["H", "8f", 0.2075, 0.4229, 0.0669], ["H", "8f", 0.224, 0.1685, 0.3738], ["H", "8f", 0.2368, 0.3611, 0.3242], ["O", "4e", 0, 0.2641, 0.25], ["O", "8f", 0.1337, -0.0039, 0.0203], ["N", "8f", 0.0521, 0.03, 0.187]], "relaxed_in": "r²SCAN+rVV10", "starting_structure": "a measured one from the Crystallography Open Database"}, "ground_state": {"method": "r²SCAN+rVV10", "program": "dft", "energy_above_hull_meV_per_atom": 224, "magnetic_order": "none"}, "notes_on_the_results": {"notes": ["Among the atoms of N, Vzz lies along 2 different directions.", "By Löwdin's projections, N's p orbital along the axis of Vzz holds 1.54 electrons, and the two across it 1.20 each on average. These counts move charge from anions to cations, so they compare only between sites with like neighbours, and to about 0.03 electron. In our tests such counts followed large changes of a gradient, but not always those of about 10%.", "Where the asymmetry is near 1, Vzz's sign and axis say little.", "The remaining notes are on the crystal's structure and ground state.", "Its volume ends 8% smaller than in the measured structure from which it began. The calculation leaves out thermal and zero-point expansion."]}, "run_times": {"this_property": ["r²SCAN+rVV10 single point with electric field gradients (68 atoms, 72 k-points): 13 s on 16 vCPUs (AMD EPYC).", "r²SCAN+rVV10 single point (68 atoms, 72 k-points): 46 s on 16 vCPUs (AMD EPYC).", "Together these used 16 vCPU-minutes."]}}